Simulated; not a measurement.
{"formula": "Pd5SiSb", "space_group": "P4/mmm", "property": "plasma frequency and Fermi velocity", "method": {"name": "r²SCAN", "program": "The DFT code and BoltzTraP2 26.3.1", "known_error": "In our tests on 28 metals, its plasma frequencies missed the measured ones by 13% in the median and were mostly too high, most of all in the magnets Fe and FeSn, at 1.7 and 2.6 times the measured."}, "notes": ["BoltzTraP2 interpolated the bands from 192 irreducible k-points. The sums over the Fermi surface are at 300 K, without spin–orbit coupling. The plasma frequency is Drude's, unscreened. All electrons are taken to have one mean free path λ, which isn't calculated. Correlations that make electrons heavier are left out."], "values": {"plasma_frequency_eV": 4.42, "rms_fermi_velocity_1e5_m_per_s": 5.64, "resistivity_times_mean_free_path_1e-16_ohm_m2": 15.1, "lowest_plasma_frequency_eV": 4.3, "highest_plasma_frequency_eV": 4.48, "resistivity_times_mean_free_path_along_best_axis_1e-16_ohm_m2": 14.4, "resistivity_times_mean_free_path_along_worst_axis_1e-16_ohm_m2": 16.8}, "structure": {"cell": {"a": 3.979, "c": 6.982}, "sites": [["Pd", "1a", 0, 0, 0], ["Pd", "4i", 0, 0.5, 0.2974], ["Si", "1b", 0, 0, 0.5], ["Sb", "1c", 0.5, 0.5, 0]], "relaxed_in": "r²SCAN", "starting_structure": "a calculated one from the Alexandria database"}, "ground_state": {"method": "r²SCAN", "program": "dft", "energy_above_hull_meV_per_atom": 3, "magnetic_order": "none"}, "notes_on_the_results": {"notes": ["The plasma frequency is 4.48 eV in the ab plane and 4.30 along c, with a root mean square of 4.42. On their own k-mesh, these sums have 0.37 states per eV and atom at the Fermi level.", "The resistivity times λ is 14.4 × 10⁻¹⁶ Ω m² in the ab plane and 16.8 along c, with a harmonic mean of 15.1."]}, "run_times": {"this_property": ["r²SCAN single point with band energies, 2 runs (7 atoms, 384 k-points): 14 s (bands at 75 k-points) and 18 s (bands at 192 k-points) on 4 vCPUs.", "r²SCAN single point with band energies (7 atoms, 384 k-points, bands at 320 k-points): 9 s on 16 vCPUs (AMD EPYC).", "BoltzTraP2, band interpolation and Boltzmann transport, 2 runs (7 atoms, 4 bands): 10 s (75 irreducible k-points) and 10 s (192 irreducible k-points) on 4 vCPUs (AMD EPYC).", "Together these used 5.9 vCPU-minutes."]}}